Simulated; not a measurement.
{"formula": "ZnP2S6", "space_group": "C2/c", "property": "point defect", "of": {"defect": "interstitial Zn"}, "method": {"name": "HSE06 supercell at one k-point, with the atoms held where r²SCAN left them after a search in PBEsol, and corrected for its size", "program": "VASP 6.6.1, with our DFT code for the band gap and the permittivities, and pydefect 0.10.1 for the correction"}, "notes": ["Charges from +2 to 0 were calculated, in a supercell of 54 atoms whose images lie 11.2 Å apart. There, at one mean-value k-point, away from Γ, VASP relaxed seven defect structures with PBEsol, and then, with r²SCAN, the best at each charge that the defect held. A relaxation stops, often at its first step in the second functional, once it is predicted to gain under 4 meV more in the first or 8 meV in the second, and that gain is counted. One that runs out of steps may have up to 50 meV left. The size correction (after Kumagai and Oba) uses a static permittivity of 7.5 to 10.8 by axis.", "Only its likeliest places were calculated, so a lower one may have been missed. Only the nearest neighbours are listed, so longer bonds may be left out.", "The remaining notes are on the crystal's structure and ground state.", "The gap in r²SCAN is typically 20 to 30% too narrow, by our tests."], "caution": "Some of these results are doubtful; see the notes after them.", "values": {"host_band_gap_eV": 3.04, "stable_charges": [2, 0], "further_charges_may_be_stable": true, "transition_levels": [{"charges": "+2/0", "above_valence_band_eV": 1.6, "below_conduction_band_eV": 1.45}]}, "structure": {"cell": {"a": 12.508, "b": 12.54, "c": 5.671, "beta": 116.63}, "sites": [["Zn", "4e", 0, 0.2132, 0.25], ["P", "8f", 0.219, 0.4152, 0.3005], ["S", "8f", 0.1067, 0.0864, 0.5923], ["S", "8f", 0.1299, 0.2854, 0.1034], ["S", "8f", 0.1515, 0.44, 0.5793]], "relaxed_in": "r²SCAN", "starting_structure": "a calculated one from the Alexandria database"}, "ground_state": {"method": "r²SCAN", "program": "our DFT code", "energy_above_hull_meV_per_atom": 45, "magnetic_order": "none"}, "notes_on_the_results": {"notes": ["VASP then ran HSE06 on three of the defect's structures and on the perfect cell, with the atoms held. Those are the states that were stable in r²SCAN or might become so, and the hybrid hasn't tested any other charge. The valence-band top is the perfect cell's highest level, moved by r²SCAN's step from its k-point to the true top, and the gap of 3.0 eV is HSE06's by our DFT code.", "As the Fermi level rises through the gap, the defect's charge goes from +2 to 0. (+2/0) lies 1.60 eV above the valence-band top and 1.45 eV below the conduction-band bottom. It takes more than one electron at once (negative U), and there the charge +1 lies 0.22 eV higher. No negative state was found to be stable in the gap.", "Counting from the valence-band top, the study from r²SCAN's energies, in the same gap, has (+2/0) at 1.57 eV.", "At a charge of +2, it has 4 S at 2.32 Å. At a charge of 0, it has 4 S at 2.22 to 2.35 Å, and one S atom has moved 1.0 Å off its site.", "No run was made at a negative charge, since the search stops where PBEsol shows no level of the defect's own for more electrons, so such a state isn't ruled out.", "HSE06 often makes so wide a gap too narrow, by a few tenths of an eV or, in the widest, by over 2 eV, so levels may lie further from one edge or both than is given, and one just inside the true gap may be missed."], "on_the_method": {"known_error": "This sort of defect wasn't checked systematically, but donors' levels deeper than 0.1 eV were 0.3 eV from measured ones on average, and anion vacancies' 0.5 eV."}}, "run_times": {"this_property": ["Our DFT code, r²SCAN single point (18 atoms, 24 k-points): 16 s on 4 vCPUs (Intel Xeon).", "Our DFT code, HSE06 single point with band energies (18 atoms, 24 k-points, bands at 3 k-points): 69 s on 16 vCPUs (AMD EPYC).", "Our DFT code, r²SCAN single point with band energies (18 atoms, 45 k-points, bands at 4 k-points): 18 s on 4 vCPUs (Intel Xeon).", "Our DFT code, r²SCAN DFPT Γ-point phonons, permittivity and Born charges with their ground state (18 atoms, 45 k-points, further k-points of its own for the field's response): 35 s on 16 vCPUs (AMD EPYC).", "pydefect, finite-size charge corrections, 9 runs: 2 to 3 s each on 4 vCPUs (AMD EPYC), summing to 20 s.", "Its runs, timed or not, include those on the perfect crystal, and the semilocal search for the defect's structures."]}}